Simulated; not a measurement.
{"formula": "Ta10SeS3", "space_group": "P4mm", "property": "optical response and colour of a metal", "method": {"name": "r²SCAN+rVV10", "program": "dft", "known_error": "In our tests on 21 metals, its reflectance near 633 nm missed the measured one by 4 percentage points in the median, but by 19 to 28 in copper, TiN and AuAl₂, and in an earlier test by 38 in VN."}, "notes": ["The spectrum is that of independent particles, without local fields or spin–orbit coupling. The free electrons' damping isn't calculated, but taken as 0.1 eV. The transitions between bands are smeared by 0.1 eV, and their lifetimes, which would smooth peaks and dips, are left out.", "A reflectance is a flat surface's at normal incidence, and the colour is that of its mirror reflection in daylight. They and ε are means over polarisations. The film is free-standing and has that mean ε, and the sunlight is AM1.5G. The sphere is far smaller than the wavelength, and a value for a range is a mean over photon energy.", "Local fields would change ε most for light polarised perpendicular to its layers.", "The lowest plasmon is taken as the first energy at which ε₁ rises through zero with an ε₂ under 2, or under 5 if that zero is sharp. The strongest peak of energy loss can lie far higher. Over 8 eV ε₁ often grazes zero, so the plasmon can be many eV wide, and another zero could have counted. Its energy hasn't been tested against measurement."], "values": {"unscreened_plasma_energy_of_free_electrons_eV": 3.35, "least_unscreened_plasma_energy_over_polarisations_eV": 2.18, "polarisation_of_plasmon_and_onset": "across c", "lowest_plasmon_eV": 22.25, "interband_onset_eV": null, "reflectance_percent": {"450 nm": 44, "550 nm": 52, "633 nm": 55, "650 nm": 55}, "permittivity_at_633_nm": {"ε1": -0.14, "ε2": 21}, "interband_ε2": {"0.5 eV": 87, "0.75 eV": 52, "1 eV": 34, "1.25 eV": 28, "1.5 eV": 27, "2 eV": 21, "3 eV": 12, "5 eV": 13}, "plasmonic_quality_−ε1/ε2_at_633_nm": 0.01, "colour_CIELAB": {"L*": 77, "a*": -1, "b*": 8, "C*": 8}, "sunlight_absorbed_by_an_opaque_piece_percent": 43, "daylight_through_a_10_nm_film_percent": 25, "width_of_hyperbolic_range_eV": 0.0, "absorption_of_a_small_sphere_in_water_um2_per_um3": {"400 to 700 nm": 15, "700 to 1350 nm": 5.1}, "mean_interband_ε2_from_800_to_2500_nm": 41}, "structure": {"cell": {"a": 3.309, "c": 22.229}, "sites": [["Ta", "1a", 0, 0, 0], ["Ta", "1a", 0, 0, 0.1453], ["Ta", "1a", 0, 0, 0.4109], ["Ta", "1a", 0, 0, 0.5616], ["Ta", "1a", 0, 0, 0.7108], ["Ta", "1b", 0.5, 0.5, 0.0726], ["Ta", "1b", 0.5, 0.5, 0.2232], ["Ta", "1b", 0.5, 0.5, 0.4889], ["Ta", "1b", 0.5, 0.5, 0.634], ["Ta", "1b", 0.5, 0.5, 0.9252], ["Se", "1a", 0, 0, 0.8697], ["S", "1a", 0, 0, 0.2666], ["S", "1b", 0.5, 0.5, 0.3677], ["S", "1b", 0.5, 0.5, 0.7548]], "relaxed_in": "r²SCAN+rVV10", "starting_structure": "a calculated one from the Alexandria database"}, "ground_state": {"method": "r²SCAN+rVV10", "program": "dft", "energy_above_hull_meV_per_atom": 30, "magnetic_order": "none"}, "notes_on_the_results": {"notes": ["The free electrons' plasma energy is 3.35 eV (3.8 across c and 2.2 along c). The plasmon is given for light polarised across c, where the crystal conducts best. That polarisation's ε₁ first rises through zero at 2.74 eV, but with an ε₂ of 13 that is too damped to count as a plasmon. The lowest zero that is sharp, or has little loss, is the plasmon at 22.25 eV.", "Up to 8 eV, the mean ε₂ of the transitions between bands has a local peak of 14 at 5.4 eV. For light polarised across c, the ε₂ of the transitions between bands is already over 1 at 0.3 eV, the lowest energy that is looked at, so no onset is given. A clear window, in which it stays under 1 just above the plasmon, is looked for only where the plasmon lies under 5 eV.", "At 633 nm, by axis, ε is −1.7 + 24i across c and 2.9 + 17i along c. Depending on the polarisation, it reflects 58% across c and 48% along c, a contrast of 9 points by the unrounded values.", "The absorption of a small sphere of it in water has no strong, clear peak between 0.5 and 5 eV, but rises to 34 μm² per μm³ by 5 eV. The sphere's plasmon needs ε₁ near −3.5 and a small ε₂.", "From 1.21 eV to 2.73 eV, ε₁ is negative for one polarisation and positive for another, and that is the widest of several such stretches. But to count as hyperbolic it has to be larger in size than ε₂ in both, and no such range is 0.05 eV wide. Within that stretch it comes nearest at 2.24 eV, where ε is −3.3 + 19i across c and 3.4 + 14i along c."]}, "run_times": {"this_property": ["r²SCAN+rVV10 single point with independent-particle optics (14 atoms, 242 k-points, 206 bands, k·p interpolation between the k-points): 3.5 min on 4 vCPUs (AMD EPYC)."]}}